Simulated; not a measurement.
{"formula": "Na2FeSe2", "space_group": "Ibam", "property": "band gap", "method": {"name": "HSE06, without phonons or spin–orbit coupling", "program": "dft", "known_error": "In our tests on 44 magnetic insulators of 3d metals, HSE06 missed the measured gap, mostly an edge of absorption, by 0.7 eV on average, and was usually too wide."}, "notes": ["Whether the gap is direct is judged in the zone of the magnetic cell, which is twice as large as the crystal's primitive cell and folds its bands.", "HSE06 can open a false gap in a magnetic chalcogenide, pnictide or intermetallic compound of V, Cr, Fe, Co or Ni that is really a metal, or make a real gap far too wide: in one of our tests three times the measured one.", "The remaining notes are on the crystal's structure and ground state.", "r²SCAN can choose the wrong magnetic order, or give one to a crystal that really has none.", "r²SCAN puts the magnetic metals Cr, Fe and Co too low in energy beside many of their compounds, so this crystal's energy above the hull may be too high."], "values": {"band_gap_eV": 2.08, "gap_type": "indirect", "least_direct_gap_eV": 2.12}, "structure": {"cell": {"a": 6.644, "b": 11.995, "c": 5.776}, "sites": [["Na", "8j", 0.1614, 0.3572, 0], ["Fe", "4a", 0, 0, 0.25], ["Se", "8j", 0.2168, 0.1143, 0]], "relaxed_in": "r²SCAN", "starting_structure": "a calculated one from the Open Quantum Materials Database"}, "ground_state": {"method": "r²SCAN", "program": "dft", "energy_above_hull_meV_per_atom": 1, "band_gap_eV": 1.29, "magnetic_order": "antiferromagnetic"}, "run_times": {"this_property": ["HSE06 single point with band energies (20 atoms, 25 k-points, bands at 9 k-points, spin-polarised): 1.8 min on 16 vCPUs (Intel Xeon)."]}}